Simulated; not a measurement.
{"formula": "ZrTi2NiPd3As4", "space_group": "Pm", "property": "orbital make-up of the electronic states", "method": {"name": "r²SCAN, with Löwdin's projections of the states", "program": "our DFT code", "known_error": "In our tests on 61 crystals, our DFT code and VASP agreed within 0.05 eV on a centre and 1 point on a share nine times in ten, but another choice of orbitals often changes a share by 10 to 60% of itself, and typically moves a centre by 0.1 eV, or by 0.3 for an early metal's d and 0.7 for a metal's p."}, "notes": ["Our DFT code projects the states on free atoms' orbitals, made orthogonal by Löwdin's method, and our own script averages over energy, so counts and shares are approximate.", "A shell's centre is the mean energy of the middle 80% of its filled states, over all its element's atoms, and its marks are the means around their 10% and 90% points. Its count includes its share of the bonds, so a formally empty shell has one too.", "Energies are from the Fermi level, and states are counted down to −12 eV, or −17 for Zr 4d, Ti 3d, As 4s and As 4p. A shell may have gaps between its marks, so its centre is a mean and needn't be a level. Weight in a distant band can pull a mark far out, and the centre too.", "Densities of states are of both spins, and are converged to about 5%, except beside narrow peaks and in dips. Those at the Fermi level are averaged over about 0.1 eV, so beside a steep edge they take in its tail.", "The rest of the states lies in shells that aren't named, such as most elements' outer s, or in no orbital, as between the atoms. Most metals' empty p shells aren't projected on, so their neighbours' counts and shares take in part of that weight."], "values": {"filled_shells": {"Zr 4d": {"electrons_per_atom": 3.1, "centre_eV": -3.02, "lower_mark_eV": -7.7, "upper_mark_eV": -0.7}, "Ti 3d": {"electrons_per_atom": 2.9, "centre_eV": -2.23, "lower_mark_eV": -5.9, "upper_mark_eV": -0.5}, "Ni 3d": {"electrons_per_atom": 8.9, "centre_eV": -2.09, "lower_mark_eV": -3.9, "upper_mark_eV": -0.9}, "Pd 4d": {"electrons_per_atom": 9.1, "centre_eV": -3.93, "lower_mark_eV": -5.7, "upper_mark_eV": -1.9}, "As 4s": {"electrons_per_atom": 1.6, "centre_eV": -12.07, "lower_mark_eV": -12.9, "upper_mark_eV": -7.3}, "As 4p": {"electrons_per_atom": 3.8, "centre_eV": -4.2, "lower_mark_eV": -6.4, "upper_mark_eV": -1.2}}, "states_at_the_fermi_level_per_eV_per_atom": 0.17, "mean_states_per_eV_per_atom_in_ranges_from_the_fermi_level": {"−1.5 to 0 eV": 0.59, "−0.3 to 0 eV": 0.17, "0 to 0.3 eV": 0.5, "0 to 1.5 eV": 0.76}, "shares_at_the_fermi_level_percent": {"Ti 3d": 47, "Zr 4d": 14, "As 4p": 13, "Pd 4d": 12, "Ni 3d": 8, "As 4s": 1, "the rest": 4}, "states_at_the_fermi_level_per_eV_per_atom_of_its_element": {"Zr 4d": 0.27, "Ti 3d": 0.44, "Ni 3d": 0.15, "Pd 4d": 0.077, "As 4s": 0.004, "As 4p": 0.061}}, "structure": {"cell": {"a": 6.429, "b": 3.81, "c": 7.467, "beta": 90.87}, "sites": [["Zr", "1a", 0, 0, 0], ["Ti", "1a", 0.4985, 0, 0.8565], ["Ti", "1b", 0.0781, 0.5, 0.3715], ["Ni", "1a", 0.3943, 0, 0.2382], ["Pd", "1a", 0.9132, 0, 0.6211], ["Pd", "1b", 0.1907, 0.5, 0.7448], ["Pd", "1b", 0.6784, 0.5, 0.1242], ["As", "1a", 0.3221, 0, 0.5431], ["As", "1a", 0.7847, 0, 0.315], ["As", "1b", 0.2932, 0.5, 0.0729], ["As", "1b", 0.7589, 0.5, 0.795]], "relaxed_in": "r²SCAN", "starting_structure": "a calculated one from the Open Quantum Materials Database"}, "ground_state": {"method": "r²SCAN", "program": "our DFT code", "energy_above_hull_meV_per_atom": 35, "magnetic_order": "none"}, "notes_on_the_results": {"notes": ["Within 1.5 eV of the Fermi level the density of states, per eV and atom and averaged over about 0.1 eV, is highest (1.07) at +1.20 eV. Within 1.5 eV of the Fermi level it is lowest (0.15) at −0.05 eV."]}, "run_times": {"this_property": ["Our DFT code, r²SCAN single point with density of states (11 atoms, 270 k-points, 1,530-point k-mesh for the density of states): 94 s on 16 vCPUs (Intel Xeon)."]}}